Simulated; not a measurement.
{"formula": "Ag3Cd2GeO6", "space_group": "C2/m", "property": "magnetic ground state among collinear orders", "method": {"name": "r²SCAN", "program": "dft", "known_error": "On oxides and halides that come out as metals without a U in our tests, it told rightly whether a magnet has a net moment or is an antiferromagnet in 25 of 44, and gave moments to 32 of 38 that have no magnetic order. Its competing phases and elements may have used any of our builds. Put on one zero, their energies agreed within 0.13 meV per atom in nine of ten, but about one magnetic run in fifty ended in another state."}, "caution": "Some of these results are doubtful; see the notes after them.", "values": {"magnetic_order": "none", "kind_of_order_is_decided_in_this_method": true, "net_moment_μB_per_formula_unit": 0.0}, "structure": {"cell": {"a": 5.591, "b": 9.773, "c": 6.462, "beta": 107.85}, "sites": [["Ag", "2a", 0, 0, 0], ["Ag", "4g", 0, 0.3578, 0], ["Cd", "4h", 0, 0.1669, 0.5], ["Ge", "2d", 0, 0.5, 0.5], ["O", "4i", 0.1547, 0, 0.3296], ["O", "8j", 0.0803, 0.3576, 0.3293]], "relaxed_in": "r²SCAN", "starting_structure": "a calculated one from the Alexandria database"}, "ground_state": {"method": "r²SCAN", "program": "dft", "energy_above_hull_meV_per_atom": 41}, "notes_on_the_results": {"notes": ["No lower state came from starting with parallel or opposed spins.", "The ground state's Fermi level lies about 0.2 eV below a gap of about 1.0 eV, with 1 hole between them for every 12 atoms.", "By the formula's charges, there are holes on its Ag or its anions, which r²SCAN may spread too far. So the real crystal may have moments or a gap, as most other salts with such holes do in our calculations."]}}